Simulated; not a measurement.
{"formula": "Ti2AgAu", "space_group": "P4mm", "property": "Mössbauer parameters", "of": {"nucleus": "197Au"}, "method": {"name": "r²SCAN", "program": "dft", "known_error": "Those of linear gold(I) were 11 to 38% too small, and those of square-planar gold(III) up to 1.9 mm/s off, most of all where the measured one is near zero."}, "notes": ["Spin–orbit coupling is left out, which can move the gradients at and beside Au. In our tests it moved some heavy elements' by next to nothing, and Bi's in Bi₂Se₃ by over half.", "The line was fitted to shifts from −1.47 to +2.45 mm/s, so one outside that range may be further off."], "values": {"sites": {"Au": {"isomer_shift_mm_per_s": null, "quadrupole_splitting_mm_per_s": -2.22, "Vzz_1e21_V_per_m2": -20.9, "asymmetry": 0, "Vzz_axis": "along c"}}}, "structure": {"cell": {"a": 3.292, "c": 6.207}, "sites": [["Ti", "1a", 0, 0, 0], ["Ti", "1b", 0.5, 0.5, 0.2633], ["Ag", "1a", 0, 0, 0.504], ["Au", "1b", 0.5, 0.5, 0.7711]], "relaxed_in": "r²SCAN", "starting_structure": "a calculated one from the Open Quantum Materials Database"}, "ground_state": {"method": "r²SCAN", "program": "dft", "energy_above_hull_meV_per_atom": 54, "magnetic_order": "none"}, "notes_on_the_results": {"notes": ["The parameters are for atoms at rest. Velocities are for the γ ray of 77.3 keV. The splitting has the sign of eQVzz, for the ground level's tabulated quadrupole moment Q of +547 mb (Stone, IAEA, INDC(NDS)-0833, 2021).", "At Au the isomer shift comes out as +4.79 mm/s.", "By Löwdin's projections in the DFT code, Au's d orbitals hold 9.61 electrons, and dxy + dx²−y² − (dxz + dyz)/2 − dz² is +0.02, with z along the axis of Vzz. These counts move charge from anions to cations, so they compare only between sites with like neighbours, and to about 0.03 electron. A positive imbalance makes Vzz more positive, but uneven p orbitals, which aren't counted, often outweigh it.", "The isomer shift is against a source in Pt, from the density at the nucleus by a straight line that is fitted to the measured shifts of 12 sites. It misses those by nearly a fifth of their range, so the shift isn't given as a value."]}, "run_times": {"this_property": ["r²SCAN single point with electric field gradients (4 atoms, 14,976 k-points): 69 s on 4 vCPUs (Intel Xeon).", "r²SCAN single point with electric field gradients on a coarser k-mesh as a check (4 atoms, 5,832 k-points): 45 s on 4 vCPUs (Intel Xeon).", "r²SCAN single point (4 atoms, 3,150 k-points): 64 s on 4 vCPUs (Intel Xeon).", "Together these used 12 vCPU-minutes."]}}